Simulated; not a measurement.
{"formula": "K2Mn2C12O12·2H2O", "space_group": "P2_1/c", "property": "vacancy", "of": {"defect": "Mn vacancy", "charge": 0}, "method": {"name": "r²SCAN+rVV10 supercell, relaxed in a fixed cell", "program": "dft", "known_error": "In 25 pure metals the vacancy's energy was 0.3 eV from the measured one on average and up to 1.1 eV off, and five vacancies other than O's in compounds with a gap were 0.2 to 1.1 eV too low; no alloy or metallic compound was checked, and of magnetic compounds only two oxides, whose O vacancies were 0.3 and 0.9 eV too high."}, "notes": ["It is in an antiferromagnetic supercell of 136 atoms that repeats every 9.3 Å.", "In the compound the chemical potential of Mn is at most its element's, and wherever it is lower, the vacancy costs less by as much.", "Only the neutral defect was calculated, though in a crystal with a gap a charged one may cost less.", "The remaining notes are on the crystal's structure and ground state.", "Without a U, the gap in r²SCAN+rVV10 of a compound with moments on an open d shell can be several times too narrow.", "r²SCAN+rVV10 can choose the wrong magnetic order, or give one to a crystal that really has none."], "caution": "Some of these results are doubtful; see the notes after them.", "values": {"formation_energy_with_its_atom_put_in_its_element_eV": 4.13, "the_same_with_no_atom_moved_eV": 5.85, "element_as": "antiferromagnetic δ-Mn (space group Im-3m, lower in r²SCAN+rVV10 than its usual form)", "change_of_net_moment_muB": 3.0}, "structure": {"cell": {"a": 8.354, "b": 10.812, "c": 9.303, "beta": 118.49}, "sites": [["K", "4e", 0.1153, 0.1746, 0.1238], ["Mn", "4e", 0.4161, 0.5967, 0.6825], ["H", "4e", 0.3724, 0.1132, 0.4796], ["H", "4e", 0.4154, 0.2522, 0.524], ["C", "4e", 0.0529, 0.5618, 0.9], ["C", "4e", 0.1162, 0.6167, 0.7872], ["C", "4e", 0.1212, 0.0108, 0.6685], ["C", "4e", 0.173, 0.5536, 0.0674], ["C", "4e", 0.2441, 0.0314, 0.8487], ["C", "4e", 0.3443, 0.6286, 0.1325], ["O", "4e", 0.0355, 0.7067, 0.7002], ["O", "4e", 0.2051, 0.522, 0.4479], ["O", "4e", 0.2473, 0.5557, 0.7873], ["O", "4e", 0.3242, 0.7346, 0.0702], ["O", "4e", 0.3733, 0.1074, 0.8873], ["O", "4e", 0.3879, 0.1744, 0.5615], ["O", "4e", 0.4938, 0.587, 0.2417]], "relaxed_in": "r²SCAN+rVV10", "starting_structure": "a measured one from the Crystallography Open Database"}, "ground_state": {"method": "r²SCAN+rVV10", "program": "dft", "energy_above_hull_meV_per_atom": 127, "magnetic_order": "antiferromagnetic"}, "notes_on_the_results": {"notes": ["In the unrelaxed cell, electrons or holes crowd the bands, for which our own rough estimate has taken 0.67 eV off. Without such corrections, relaxing gains 2.39 eV.", "Relaxing moves the nearest atoms: 6 O by between 0.05 Å inwards and 0.14 Å outwards. The distances that shorten by 0.4 Å or more, to under 3.6 Å, are 1 C–K from 3.42 to 2.98 Å, 1 K–O from 3.79 to 2.89 Å, 1 K–O from 3.37 to 2.92 Å, 1 H–K from 3.80 to 3.30 Å, 2 O–O from 3.30 to 2.83 Å, 1 H–O from 2.79 to 2.22 Å and 11 more, which may include new bonds. Further out, 1 K and 1 H move by 0.8 to 1.3 Å.", "The crystal's gap in r²SCAN+rVV10 is 1.73 eV, and the vacancy leaves 2.0 empty states in it, about 1.3 eV above the valence band, and 2.0 empty states about 0.2 eV above the valence band. Further empty levels lie down to about 0.3 eV under the conduction band.", "Many real oxides, nitrides and halides trap a hole on one or two anions beside a cation's vacancy, and a functional without exact exchange tends to spread it. So such a vacancy's empty levels may lie much deeper in the gap, and nothing here shows that it is a shallow acceptor.", "A learned potential (PET-OMat) gave DFT its first guess. It also pushed the atoms around this vacancy to look for other minima, and the lowest that it reached in that way led DFT to the same energy as another starting structure. From the undistorted crystal, DFT reached the same energy. Eight further starting structures for DFT had a new bond between two of the vacancy's anions, or one anion moved into the empty site. Those gave no clearly lower form. Also relaxed: the same site from a starting structure with an anion in the empty site, 6.01 eV higher (its largest move is O's 2.07 Å and its shortest new contact is H–H at 0.75 Å); the same site from a starting structure with an anion in the empty site, 6.47 eV higher (its largest move is O's 1.89 Å and its shortest new contact is H–O at 1.67 Å)."]}, "run_times": {"this_property": ["The learned potential PET-OMat, relaxations of a supercell with a vacancy (135 atoms, 1 defect position): 10 min on 16 vCPUs (Intel Xeon).", "r²SCAN+rVV10 relaxation in a fixed cell, 12 runs (4 k-points, spin-polarised): from 76 s (136 atoms, 8 steps) to 6.6 min (135 atoms, 22 steps) on 16 vCPUs (AMD EPYC), summing to 44 min.", "r²SCAN+rVV10 single point, 15 runs (spin-polarised): from 17 s (68 atoms, 8 k-points) to 96 s (135 atoms, 4 k-points) on 16 vCPUs (AMD EPYC), summing to 12 min.", "Together these used 18 vCPU-hours.", "Its runs, timed or not, include those on the perfect crystal, but not any shared ones behind its element's energy."]}}